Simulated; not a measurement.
{"formula": "Ba2Ru2Si2C", "space_group": "C2/m", "property": "electric field gradients and quadrupole couplings", "method": {"name": "r²SCAN", "program": "dft", "known_error": "In our tests on 74 crystals, 83 quadrupole couplings of various elements lay typically 10% from the measured ones, and within 25% four times in five, though small ones can be far off."}, "notes": ["The gradients are for atoms at rest. Vzz is the tensor's principal value of largest size. A coupling is the size of eQVzz/h, for the isotope's tabulated quadrupole moment Q (Stone, IAEA, INDC(NDS)-0833, 2021)."], "caution": "Some of these results are doubtful; see the notes after them.", "structure": {"cell": {"a": 11.604, "b": 4.19, "c": 7.835, "beta": 124.46}, "sites": [["Ba", "4i", 0.4396, 0, 0.6796], ["Ru", "4i", 0.1821, 0, 0.0661], ["Si", "4i", 0.2093, 0, 0.7866], ["C", "2a", 0, 0, 0]], "relaxed_in": "r²SCAN", "starting_structure": "a calculated one from the Alexandria database"}, "values": {"sites": {"Ba": {"Vzz_1e21_V_per_m2": -4.77, "asymmetry": 0.4, "Vzz_axis": "at 56° to its shortest bond (to C)", "isotope": "137Ba", "quadrupole_coupling_size_MHz": 27.2, "highest_NQR_line_MHz": 14.0}, "Ru": {"Vzz_1e21_V_per_m2": 3.74, "asymmetry": 0.88, "isotope": "101Ru", "quadrupole_coupling_size_MHz": 41.6, "highest_NQR_line_MHz": 11.2}, "Si": {"Vzz_1e21_V_per_m2": 2.9, "asymmetry": 0.75}, "C": {"Vzz_1e21_V_per_m2": -3.63, "asymmetry": 0.19}}}, "ground_state": {"method": "r²SCAN", "program": "dft", "energy_above_hull_meV_per_atom": 58, "magnetic_order": "none"}, "notes_on_the_results": {"notes": ["At Ru, Si and C, a coarser mesh of k-points may change the gradient by up to a quarter, or by 0.04 × 10²¹ V/m² where it is small.", "Where the asymmetry is near 1, Vzz's sign and axis say little."]}, "run_times": {"this_property": ["r²SCAN single point with electric field gradients, 2 runs (7 atoms): 13 s (1,176 k-points) and 27 s (2,700 k-points) on 16 vCPUs (Intel Xeon)."]}}